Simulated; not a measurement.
{"formula": "LaIn2Sb2", "space_group": "Cmcm", "property": "optical response and colour of a metal", "method": {"name": "r²SCAN+rVV10", "program": "dft", "known_error": "In our tests on 21 metals, its reflectance near 633 nm missed the measured one by 4 percentage points in the median, but by 19 to 28 in copper, TiN and AuAl₂, and in an earlier test by 38 in VN."}, "notes": ["The spectrum is that of independent particles, without local fields or spin–orbit coupling. The free electrons' damping isn't calculated, but taken as 0.1 eV. The transitions between bands are smeared by 0.1 eV, and their lifetimes, which would smooth peaks and dips, are left out.", "A reflectance is a flat surface's at normal incidence, and the colour is that of its mirror reflection in daylight. They and ε are means over polarisations. The film is free-standing and has that mean ε, and the sunlight is AM1.5G. The sphere is far smaller than the wavelength, and a value for a range is a mean over photon energy. The dip is the lowest clear local minimum from 390 to 750 nm, and its place is only rough.", "r²SCAN+rVV10 misplaces the f levels of La, so the transitions from or to them are unreliable.", "The lowest plasmon is taken as the first energy at which ε₁ rises through zero with an ε₂ under 2, or under 5 if that zero is sharp. The strongest peak of energy loss can lie far higher. Over 8 eV ε₁ often grazes zero, so the plasmon can be many eV wide, and another zero could have counted. Its energy hasn't been tested against measurement."], "values": {"unscreened_plasma_energy_of_free_electrons_eV": 4.37, "least_unscreened_plasma_energy_over_polarisations_eV": 1.28, "polarisation_of_plasmon_and_onset": "along c", "lowest_plasmon_eV": 12.81, "interband_onset_eV": null, "reflectance_percent": {"450 nm": 61, "550 nm": 60, "633 nm": 61, "650 nm": 61}, "permittivity_at_633_nm": {"ε1": 2.3, "ε2": 25}, "dip_in_reflectance": {"wavelength_nm": 540, "reflectance_percent": 60}, "interband_ε2": {"0.5 eV": 71, "0.75 eV": 41, "1 eV": 34, "1.25 eV": 26, "1.5 eV": 25, "2 eV": 25, "3 eV": 17, "5 eV": 6.1}, "colour_CIELAB": {"L*": 83, "a*": 0, "b*": -1, "C*": 1}, "sunlight_absorbed_by_an_opaque_piece_percent": 36, "daylight_through_a_10_nm_film_percent": 16, "width_of_hyperbolic_range_eV": 0.14, "absorption_of_a_small_sphere_in_water_um2_per_um3": {"400 to 700 nm": 12, "700 to 1350 nm": 3.7}, "mean_interband_ε2_from_800_to_2500_nm": 36}, "structure": {"cell": {"a": 4.341, "b": 30.254, "c": 4.425}, "sites": [["La", "4c", 0, 0.1651, 0.25], ["In", "4c", 0, 0.5411, 0.25], ["In", "4c", 0, 0.9438, 0.25], ["Sb", "4c", 0, 0.3705, 0.25], ["Sb", "4c", 0, 0.7503, 0.25]], "relaxed_in": "r²SCAN+rVV10", "starting_structure": "a calculated one from the Alexandria database"}, "ground_state": {"method": "r²SCAN+rVV10", "program": "dft", "energy_above_hull_meV_per_atom": 72, "magnetic_order": "none"}, "notes_on_the_results": {"notes": ["The free electrons' plasma energy is 4.37 eV (5.2 along a, 1.3 along b and 5.4 along c). The plasmon is given for light polarised along c, where the crystal conducts best. With the transitions between bands, the lowest plasmon lies at 12.81 eV, where that polarisation's ε₁ rises through zero and ε₂, with the free electrons' part, is 0.44.", "For light polarised along c, the ε₂ of the transitions between bands is already over 1 at 0.3 eV, the lowest energy that is looked at, so no onset is given. A clear window, in which it stays under 1 just above the plasmon, is looked for only where the plasmon lies under 5 eV.", "At 633 nm, by axis, ε is −12 + 25i along a, 25 + 32i along b and −6.1 + 18i along c. Depending on the polarisation, it reflects 68% along a, 57% along b and 59% along c, a contrast of 11 points.", "The absorption of a small sphere of it in water has no strong, clear peak between 0.5 and 5 eV, but rises to 86 μm² per μm³ by 5 eV. The sphere's plasmon needs ε₁ near −3.5 and a small ε₂.", "From 0.66 eV to 0.80 eV the crystal is hyperbolic: ε₁ is negative for one polarisation and positive for another, and in both larger in size than ε₂. The loss matters least at 0.72 eV, where ε is −54 + 73i along a, 29 + 17i along b and −67 + 61i along c. Its lower end is set by the negative ε₁, and just beyond it ε is −79 + 80i along c. Its upper end is set by the negative ε₁, and just beyond it ε is −48 + 48i along c."]}, "run_times": {"this_property": ["r²SCAN+rVV10 single point with independent-particle optics (10 atoms, 200 k-points, 171 bands, k·p interpolation between the k-points): 3.2 min on 4 vCPUs (AMD EPYC)."]}}